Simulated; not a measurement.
{"film": "amorphous In–Zn oxide (In:Zn = 1:3)", "defect": "one H in an oxygen vacancy", "method": "Plane-wave PAW DFT in VASP 6.6.1, with the potentials In_d, Ga_d_GW, Zn, O and H, at 450 eV, in a periodic amorphous cell of about 72 metal atoms, made self-consistent at the one k-point (¼, ¼, ¼). Each run begins with a rough one in PBEsol, which in a charged cell gives a BRMIX warning, as it starts from neutral atoms. Every run is a single point at a structure that r²SCAN relaxed in our DFT code, in a cell that a learned potential had quenched. A defect's structure is a minimum from a search about one site. It needn't be the lowest there, nor its charge the stable one. The cell has one defect for about 100 O, and a uniform background cancels any charge. Its O are matched to the perfect film's by the least movement, which also names any vacant site, and a distance from the defect is from the nearest of that site and its H. r²SCAN and LAK are meta-GGAs, and HSE06 is a screened hybrid. A quadrupole coupling, as NMR sees it, is C_Q = eQV_zz/h, where V_zz is the largest principal value in size of the electric field gradient at the nucleus, with the atoms at rest and no spin. η is that tensor's asymmetry, from 0 to 1, and near 1 the sign of C_Q means little. Q is 2.85783 for ²H, −25.58 for ¹⁷O, 772 for ¹¹⁵In, 107 for ⁷¹Ga and 122 for ⁶⁷Zn, in mb (Pyykkö, Mol. Phys. 116, 1328, 2018), the last good to 8%. The cores are frozen, so their polarisation is left out. The atoms described are any H, any hydroxyl's O, the nearest metal to any H on metal and, where electrons are trapped, the nearby metal or pair of metals whose spheres gain most s electrons in r²SCAN. Beside an H, those must also match the metals that hold the electrons in our DFT code. If that leaves no O or no metal, the most changed one is added, which is that within 4 Å whose 1s level the defect moves most, up or down. In, Ga and Zn count as bonded to O within 2.65, 2.35 and 2.5 Å, and to H within 2.45, 2.2 and 2.25, and H to O within 1.3.", "film's_making": "The film is modelled by 7 cubic, periodic and stoichiometric cells of 153 atoms, with no surface and no hydrogen of their own. A learned potential cooled each from a melt, at 30 K/ps from 1,900 to 700 K, at no pressure. Most compositions were cooled more slowly, but those like this one then tend to crystallise. 3 more of this film's cells were dropped for beginning to crystallise. r²SCAN relaxed the cells to zero pressure, though a cube keeps a shear stress of about 1 GPa, and aged them: it put a vacancy (neutral, and +2) or a proton at each O, or a hydride beside each metal atom, relaxed, undid that and relaxed again, and kept any form that was over 0.04 eV lower with no O–O or metal–metal bond. A wider search can still find lower ones. A sputtered or ALD film isn't made so, and its structure may differ.", "known_errors": "Against PySCF's r²SCAN with all electrons in 11 small molecules, the gradients at In, Ga and Zn were on average 10 to 12% too small with the usual potentials, and 2 to 4% with semicore ones, which free the next s and p shells. With either they were about 4% too small at O, and 3% too large at H. In four cells of amorphous InGaZnO₄, semicore potentials raised In's by 10%, Ga's by 9% and Zn's by 4%. No value here is corrected for that. In five defects' cells with the usual potentials, a cutoff of 600 eV or four k-points moved an element's in r²SCAN by under 1% on average. No larger cell was tried, and no second code has repeated a film.", "lab_check": "Against seven measured couplings of Zn, Ga and O in crystalline oxides and hydroxides, r²SCAN's median miss was 20%, which misses our bar of 15%, LAK's 20% and HSE06's 18%. r²SCAN's were 20 to 26% too small at three Ga, 43% at the one Zn, and up to 17% too large at three O. With semicore potentials, which we tried afterwards, its median miss was 18%. We found none at In or H, or in a film.", "series": "Quadrupole couplings: single H atoms in oxygen vacancies in amorphous In–Zn oxide (In:Zn = 1:3)", "cell": {"name": "cell 6, site 104", "atoms_with_no_defect": "In18 Zn54 O81", "side_Å": 12.46, "film's_density_g/cm³": 6.03}, "charge": "+1", "hydrogen_is": "H on metal", "metals_about_the_vacant_site_in_the_perfect_film": "Zn4", "atoms_within_4_Å_of_the_defect_or_described_below,_by_their_numbers_in_this_cell,_xyz_in_Å": "the vacant site: 0.21 -0.30 -0.05; H 152: 0.00 0.00 0.00; Zn 44: -1.28 0.03 -1.20; Zn 49: 0.61 1.61 0.45; Zn 62: -0.62 -1.27 1.66; Zn 33: 1.99 -1.90 -1.24; O 139: -1.59 -1.79 -1.71; O 116: 0.31 1.66 2.36; O 101: -2.75 0.94 -0.29; O 106: 2.63 1.33 0.50; O 102: 2.34 -0.38 -2.13; O 105: 1.08 -1.47 2.59; O 80: -2.01 -0.15 2.38; O 91: -1.40 1.74 -2.29; O 125: 0.10 3.24 -0.45; O 84: -1.07 -3.14 1.09; Zn 48: 1.68 -2.96 1.38; O 119: 1.19 -3.48 -0.74; Zn 38: -0.77 -3.49 -0.90; O 128: 3.13 -2.10 0.42; Zn 71: 2.91 1.46 -1.41; In 2: -1.98 3.00 -0.60; Zn 41: -3.51 -0.21 1.07; In 10: 1.88 0.57 3.11; Zn 63: 3.76 -0.43 1.04; Zn 18: 1.29 -0.39 -3.88", "about_this_form": ["The perfect film here is a lower form of the cell, to which the search for this defect led."], "nuclei": [{"nucleus": "²H of atom 152", "is": "an H on metal", "neighbours_(and_how_many_O_each_metal_has)": "Zn at 1.75 Å (3 O), Zn at 1.78 Å (3 O), Zn at 2.18 Å (3 O); nearest O at 2.90 and 2.92 Å", "C_Q_MHz": {"r²SCAN": 0.032, "LAK": 0.033, "HSE06": 0.034}, "η": {"r²SCAN": 0.91, "LAK": 0.91, "HSE06": 0.95}}, {"nucleus": "¹⁷O of atom 119", "is": "the most changed O within 4 Å", "neighbours_(and_how_many_O_each_metal_has)": "Zn at 1.84 Å (3 O), Zn at 1.94 Å (4 O), Zn at 1.96 Å (4 O), Zn at 2.24 Å (4 O)", "from_the_defect_Å": 3.4, "in_the_perfect_film": "Zn at 1.92 Å (4 O), Zn at 1.92 Å (4 O), Zn at 1.95 Å (4 O), Zn at 2.25 Å (4 O)", "moved_from_there_Å": 0.1, "in_the_perfect_film_in_r²SCAN": {"C_Q_MHz": -2.84, "η": 0.42}, "C_Q_MHz": {"r²SCAN": 2.94, "LAK": 2.87, "HSE06": 2.98}, "η": {"r²SCAN": 0.41, "LAK": 0.39, "HSE06": 0.42}}, {"nucleus": "⁶⁷Zn of atom 44", "is": "the nearest metal to an H on metal", "neighbours": "O at 1.92, 1.95 and 2.03 Å; H at 1.75 Å; nearest metal Zn at 2.96 Å", "from_the_defect_Å": 1.75, "in_the_perfect_film": "O at 1.94, 1.96, 1.97 and 2.06 Å; nearest metal Zn at 3.06 Å", "moved_from_there_Å": 0.11, "in_the_perfect_film_in_r²SCAN": {"C_Q_MHz": 18.3, "η": 0.83}, "C_Q_MHz": {"r²SCAN": -20.0, "LAK": -20.2, "HSE06": -20.7}, "η": {"r²SCAN": 0.23, "LAK": 0.25, "HSE06": 0.23}}], "other_atoms_within_4_Å": {"columns": "the atom (and its neighbours), its distance from the defect in Å, C_Q in MHz in the perfect film in r²SCAN, the same here in r²SCAN, LAK and HSE06, and η here in r²SCAN", "rows": ["Zn 49 (3 O and 1 H, was 4 O) 1.78 14.9 -15.5 -15.6 -16.0 0.85", "Zn 62 (3 O and 1 H, was 4 O) 2.14 8.9 34.5 35.2 35.1 0.49", "Zn 33 (3 O, was 4 O) 2.67 -29.4 51.6 52.0 -53.8 0.95", "O 139 (InZn3) 2.87 2.32 2.37 2.26 2.45 0.93", "O 116 (In2Zn) 2.90 3.80 4.22 3.95 4.39 0.43", "O 101 (InZn3) 2.92 -1.89 -2.01 -1.93 -2.14 0.82", "O 106 (InZn3) 2.96 -2.31 -1.92 -1.87 -1.94 0.43", "O 102 (Zn4) 2.97 -2.54 -2.70 -2.54 -2.79 0.64", "O 105 (InZn3) 3.01 2.02 -1.91 -1.76 -2.02 0.81", "O 80 (InZn3) 3.11 -3.16 -3.15 -3.06 -3.29 0.43", "O 91 (InZn3) 3.20 -1.98 -1.79 -1.78 -1.81 0.68", "O 125 (InZn2) 3.27 3.50 3.64 3.45 3.81 0.56", "O 84 (Zn4) 3.32 -1.92 -2.31 -2.25 -2.37 0.63", "Zn 48 (4 O) 3.36 31.7 31.4 32.1 31.7 0.71", "Zn 38 (4 O) 3.45 18.6 19.1 19.5 19.7 0.82", "O 128 (Zn4) 3.46 2.42 -1.85 -1.75 -1.87 0.72", "Zn 71 (4 O) 3.49 -18.0 -19.4 -19.7 -20.1 0.52", "In 2 (5 O) 3.65 -140 -130 -128 -139 0.60", "Zn 41 (4 O) 3.67 -13.0 -13.3 -13.5 -13.9 0.52", "In 10 (5 O) 3.68 -209 -212 -211 -223 0.97", "Zn 63 (4 O) 3.71 -21.8 -23.9 -24.2 -24.7 0.54", "Zn 18 (4 O) 3.98 24.5 25.6 26.2 25.9 0.18"]}, "run_times": ["r²SCAN ground state, with core levels and field gradients, in VASP, 2 runs (153 atoms): 549 to 608 s each on 16 vCPUs (AMD EPYC).", "LAK ground state, with core levels and field gradients, in VASP (153 atoms): 582 s on 16 vCPUs (Intel Xeon).", "HSE06 ground state, with core levels and field gradients, in VASP (153 atoms): 2,776 s on 16 vCPUs (AMD EPYC)."]}